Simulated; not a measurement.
{"formula": "Mg2Rh3In2", "space_group": "R-3m", "property": "plasma frequency and Fermi velocity", "method": {"name": "r²SCAN", "program": "The DFT code and BoltzTraP2 26.3.1", "known_error": "In our tests on 28 metals, its plasma frequencies missed the measured ones by 13% in the median and were mostly too high, most of all in the magnets Fe and FeSn, at 1.7 and 2.6 times the measured."}, "notes": ["BoltzTraP2 interpolated the bands from 213 irreducible k-points. The sums over the Fermi surface are at 300 K, without spin–orbit coupling. The plasma frequency is Drude's, unscreened. All electrons are taken to have one mean free path λ, which isn't calculated. Correlations that make electrons heavier are left out."], "structure": {"cell": {"a": 4.52, "c": 20.892}, "sites": [["Mg", "6c", 0, 0, 0.1288], ["Rh", "3a", 0, 0, 0], ["Rh", "6c", 0, 0, 0.2561], ["In", "6c", 0, 0, 0.3866]], "relaxed_in": "r²SCAN", "starting_structure": "a calculated one from the Alexandria database"}, "values": {"plasma_frequency_eV": 4.88, "rms_fermi_velocity_1e5_m_per_s": 6.37, "resistivity_times_mean_free_path_1e-16_ohm_m2": 14.3, "lowest_plasma_frequency_eV": 4.55, "highest_plasma_frequency_eV": 5.03, "resistivity_times_mean_free_path_along_best_axis_1e-16_ohm_m2": 13.2, "resistivity_times_mean_free_path_along_worst_axis_1e-16_ohm_m2": 17.2}, "ground_state": {"method": "r²SCAN", "program": "dft", "energy_above_hull_meV_per_atom": 107, "magnetic_order": "none"}, "notes_on_the_results": {"notes": ["The plasma frequency is 5.03 eV in the ab plane and 4.55 along c, with a root mean square of 4.88. On their own k-mesh, these sums have 0.39 states per eV and atom at the Fermi level.", "The resistivity times λ is 13.2 × 10⁻¹⁶ Ω m² in the ab plane and 17.2 along c, with a harmonic mean of 14.3."]}, "run_times": {"this_property": ["r²SCAN single point with band energies, 2 runs (7 atoms, 392 k-points): 19 s (bands at 80 k-points) and 30 s (bands at 213 k-points) on 4 vCPUs (Intel Xeon).", "r²SCAN single point with band energies (7 atoms, 392 k-points, bands at 320 k-points): 10 s on 16 vCPUs (AMD EPYC).", "BoltzTraP2, band interpolation and Boltzmann transport, 2 runs (7 atoms, 5 bands): 11 s (213 irreducible k-points) and 12 s (80 irreducible k-points) on 4 vCPUs (AMD EPYC).", "Together these used 7.5 vCPU-minutes."]}}